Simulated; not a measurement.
{"formula": "Ni3TeO6", "space_group": "R3", "property": "relaxed structure and ground state", "method": {"name": "LAK", "program": "VASP 6.6.1", "in_general": "The crystal is relaxed with density functional theory in VASP, a plane-wave PAW code, using LAK, a meta-GGA functional, with spin. DFT starts from a learned potential's guess (PET-MAD or PET-OMat) where that lies near the starting structure, and from the starting structure too where the guess goes far. A few collinear magnetic orders are tried wherever a moment survives, and the relaxation keeps the starting symmetry unless such an order lowers it. All this is at 0 K, for perfectly ordered crystals, without zero-point energy, spin–orbit coupling, a Hubbard U or long-range dispersion forces. VASP gives the energies, forces and stresses, and our own optimiser moves the atoms and the cell, with the stress corrected for the finite cutoff."}, "structure": {"cell": {"a": 5.157, "c": 13.889}, "sites": [["Ni", "3a", 0, 0, 0], ["Ni", "3a", 0, 0, 0.2037], ["Ni", "3a", 0, 0, 0.4937], ["Te", "3a", 0, 0, 0.6945], ["O", "9b", 0.0312, 0.6931, 0.764], ["O", "9b", 0.0424, 0.3721, 0.2701]], "relaxed_in": "LAK", "starting_structure": "a measured one from the Crystallography Open Database", "before_relaxation": {"space_group": "R3", "cell": {"a": 5.109, "c": 13.767}, "sites": [["Ni", "3a", 0, 0, 0], ["Ni", "3a", 0, 0, 0.2017], ["Ni", "3a", 0, 0, 0.4939], ["Te", "3a", 0, 0, 0.6958], ["O", "9b", 0.032, 0.6917, 0.7659], ["O", "9b", 0.04, 0.3702, 0.2718]]}}, "values": {"volume_Å3_per_atom": 10.66, "density_g_per_cm3": 6.22, "formation_energy_eV_per_atom": -1.374, "band_gap_eV": 2.06, "least_direct_gap_eV": 2.12, "magnetic_order": "antiferromagnetic", "net_spin_moment_μB_per_formula_unit": 0.0, "largest_atomic_spin_moment_μB": 1.68}, "measured": ["Measured at 292 K: a = 5.109 Å and c = 13.767 Å (Becker and Berger, Acta Crystallographica E, 2006; COD 2211031). The relaxed volume is 2.8% larger. In the measured cell, the relaxed fractional coordinates put every atom within 0.05 Å of its measured place."], "notes_on_the_results": {"notes": ["Relaxed Ni₃TeO₆: space group R3, 10 atoms in the primitive cell, 10.66 Å³ per atom, 6.22 g/cm³", "Neighbours: Ni1 has 6 O (3 at 2.04 and 3 at 2.12 Å) [NiO₆ octahedron, angles 80 to 103°]. Ni2 has 6 O (3 at 2.04 and 3 at 2.20 Å) [NiO₆ octahedron, angles 80 to 101°]. Ni3 has 6 O (3 at 2.06 and 3 at 2.15 Å) [NiO₆ octahedron, angles 75 to 103°]. Te has 6 O (3 at 1.93 and 3 at 1.97 Å) [TeO₆ octahedron, angles 83 to 97°]. O1 has 1 Te at 1.93 Å and 3 Ni (1 at 2.06, 1 at 2.12 and 1 at 2.20 Å). O2 has 1 Te at 1.97 Å and 3 Ni (2 at 2.04 and 1 at 2.15 Å). The shortest Ni–Ni distance is 2.83 Å.", "Formation energy: −1.374 eV per atom, from ferromagnetic fcc Ni (space group Fm-3m), trigonal Te (space group P3_121) and O₂ molecules.", "Magnetism: undecided, since the lowest states are too close to rank with confidence. One has a net moment of 2.0 μB per formula unit, and the results here are for another, which is antiferromagnetic, with no net moment. Spins are parallel out to 3.04 Å, and opposed in all of the Ni1–Ni2 pairs at 3.48 Å and in none of the Ni1–Ni3 pairs at 3.72 Å. The moments within atomic spheres, whose radii are about 0.4 of each atom's shortest bond and so grow with it, are Ni1 ±1.67, Ni2 ±1.68, Ni3 ±1.68, O1 ±0.11, O2 ±0.05 μB.", "This is the lowest state found from 17 collinear starts. On the structure relaxed from parallel spins, rougher runs with fewer k-points give the states these energies in meV per Ni, by the share of pairs that are opposed: this order (none of Ni1–Ni2 at 2.84 Å, none of Ni2–Ni3 at 3.04 Å, all of Ni1–Ni2 at 3.47 Å and all of Ni1–Ni3 at 3.82 Å), −8.5; all of Ni1–Ni2 at 2.84 Å, none of Ni2–Ni3 at 3.04 Å, all of Ni1–Ni2 at 3.47 Å and all of Ni1–Ni3 at 3.82 Å, −7.6; none of Ni1–Ni2 at 2.84 Å, 1/3 of Ni2–Ni3 at 3.04 Å, 1/3 of Ni1–Ni2 at 3.47 Å and 2/3 of Ni1–Ni3 at 3.82 Å, −5.9; parallel, 0. With each relaxed and with the full k-points, this state lies 10.9 meV per Ni below parallel spins. The gap depends on the order: in LAK and on the same k-points, the other state, with a net moment of 2.0 μB per formula unit, has a gap that is 0.10 eV narrower. The list leaves out further states, from −4.1 up.", "Band gap (LAK): 2.06 eV, indirect. The least direct gap is 2.12 eV. That is in the zone of the magnetic cell, which is twice as large as the crystal's primitive cell and folds its bands."]}, "run_times": {"this_calculation": ["VASP, LAK single point, 11 runs (light settings): from 71 s (10 atoms, 50 k-points) to 8.7 min (20 atoms, 25 k-points, spin-polarised) on 4 vCPUs, summing to 43 min.", "VASP, LAK single point, 11 runs (spin-polarised): from 2.5 min (10 atoms, 6×6×6 k-mesh) to 6.2 min (20 atoms, 32 k-points, light settings) on 16 vCPUs, summing to 52 min.", "The learned potential PET-OMat, finite-difference Hessian to precondition DFT's relaxation, 3 runs: from 9 s (10 atoms) to 11 s (20 atoms) on 4 vCPUs (AMD EPYC), summing to 30 s.", "VASP, LAK relaxation, 3 runs (spin-polarised, 5 steps): from 7.8 min (10 atoms, 4×4×4 k-mesh) to 18 min (20 atoms, 32 k-points) on 16 vCPUs (AMD EPYC), summing to 37 min.", "VASP, LAK single point with band energies (20 atoms, 108 k-points, bands at 80 k-points, spin-polarised): 17 min on 16 vCPUs (AMD EPYC).", "Together these used 31 vCPU-hours."]}}